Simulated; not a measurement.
{"formula": "BaCaZrSnO6", "space_group": "F-43m", "property": "elastic stiffness", "method": {"name": "r²SCAN, from the stresses under small strains with the atoms relaxed, at 0 K", "program": "dft", "known_error": "In our tests of r²SCAN on semiconductors and insulators without moments, the bulk modulus was typically 6% from the measured one (167 crystals), and the shear modulus 4%, mostly too high (57)."}, "notes": ["The values leave out spin–orbit coupling.", "The remaining notes are on the crystal's structure and ground state.", "The gap in r²SCAN is typically 20 to 30% too narrow, by our tests."], "caution": "Some of these results are doubtful; see the notes after them.", "structure": {"cell": {"a": 8.233}, "sites": [["Ba", "4a", 0, 0, 0], ["Ca", "4b", 0.5, 0.5, 0.5], ["Zr", "4c", 0.25, 0.25, 0.25], ["Sn", "4d", 0.75, 0.75, 0.75], ["O", "24g", 0.5018, 0.25, 0.25]], "relaxed_in": "r²SCAN", "starting_structure": "a calculated one from the Alexandria database"}, "values": {"bulk_modulus_GPa": null, "shear_modulus_GPa": null, "young_modulus_GPa": null, "poisson_ratio": null, "elastically_stable": null, "elastic_constants_GPa": null, "density_g_per_cm3": 5.75}, "ground_state": {"method": "r²SCAN", "program": "dft", "energy_above_hull_meV_per_atom": 93, "magnetic_order": "none"}, "notes_on_the_results": {"notes": ["A strain of about 1% moves atoms by up to 0.48 Å, and that cell ends about 14 meV per atom below the relaxed crystal. So the crystal is unstable, or only a small barrier keeps it from a lower structure, and there are no reliable elastic constants. Atoms of the site Ca move furthest, one of them roughly along b, under the strain ε₂ = +1%, ε₅ = +1.5%.", "A linear fit to the stresses all the same gives, in GPa, C₁₁ = 296, C₁₂ = 86.7, C₄₄ = 69.8 (atoms relaxed under strains of about 1%). Hill's mean of those gives a bulk modulus of 157 GPa and a shear modulus of 82.1 GPa. These numbers may be far off, and don't count as results.", "That fit includes the lower structure's stress, so its numbers aren't this crystal's."]}, "run_times": {"this_property": ["r²SCAN relaxation in a fixed cell for the elastic constants, 2 runs (10 atoms, 5×5×5 k-mesh, 9 steps): 29 to 31 s each on 4 vCPUs (AMD EPYC)."]}}